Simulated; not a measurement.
{"formula": "Ba2PtCuZn6", "space_group": "R-3m", "property": "Bader charges", "method": {"name": "r²SCAN, with Bader's analysis of the density", "program": "our DFT code", "known_error": "In our tests on over 100 crystals, our DFT code's and VASP's mean charges of an element differed by 0.01 e in the median, and by about 0.3 e at most, in perchlorates, where our DFT code's match a calculation with all the electrons."}, "notes": ["A Bader charge is not an oxidation state: in a salt it's usually smaller, and in an alloy it also counts how the atoms share the space.", "Our own script averages the atoms' charges, and gives any maximum of the density on a bond between two like atoms of a non-metal or metalloid to those atoms.", "Electrons between the atoms, as in an electride, count as an atom's unless the density has a maximum there.", "The values leave out spin–orbit coupling."], "structure": {"cell": {"a": 6.626, "c": 17.209}, "sites": [["Ba", "6c", 0, 0, 0.208], ["Pt", "3a", 0, 0, 0], ["Cu", "3b", 0, 0, 0.5], ["Zn", "18h", 0.1322, 0.8678, 0.6124]], "relaxed_in": "r²SCAN", "starting_structure": "a calculated one from the Alexandria database"}, "values": {"mean_charges_e": {"Ba": 1.21, "Pt": -1.37, "Cu": -0.58, "Zn": -0.08}, "mean_basin_volumes_Å3": {"Ba": 28.3, "Pt": 26.9, "Cu": 19.7, "Zn": 19.2}}, "ground_state": {"method": "r²SCAN", "program": "our DFT code", "energy_above_hull_meV_per_atom": 34, "magnetic_order": "none"}, "run_times": {"this_property": ["Our DFT code, r²SCAN single point with Bader charges (10 atoms, 432 k-points): 32 s on 4 vCPUs (AMD EPYC)."]}}